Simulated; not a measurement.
{"material": "Pm-3m NiAl(110) on Fm-3m NbN(100)", "family": "joints between two conductors", "design": {"substrate": "NbN", "film": "NiAl", "fit": 1}, "method": "One abrupt interface between two stoichiometric slabs in vacuum, at 0 K, with the film strained to the substrate. Indices are on the axes of each space group's standard setting. Each crystal was relaxed beforehand in r²SCAN+rVV10 in VASP. The learned potential PET-MAD ranked its faces and endings, and with D3 chose the arrangement, and but for magnetic metals and some other magnets set the film's thinning and inner displacements and each slab's far face, which DFT holds as they are. r²SCAN+rVV10 in our DFT code (PAW, 480 eV, dipole correction) relaxed up to 6 Å on each side of the interface, and the same atoms of each slab alone, for up to three pairs of endings. The values are those of the pair with the highest work of separation less the cost of its two cuts, which is the potential's less what the bare slabs gain in DFT.", "check_against_measurements": {"summary": "The works were compared with published values for 30 pairs. The 6 pairs of solid elements, whose values rest on estimated surface energies, were 0.27 J/m² off (root mean square), but the 24 of a metal on a carbide, nitride or boride, mostly measured as liquid drops and then raised by 28% (the median by which the solid metals' calculated surface energies exceed their liquids' measured surface tensions), were 1.3 J/m² too high on average, and their differences hardly beat predicting none (1.15 against 1.26 J/m²). The work functions of 41 faces, nearly all of elements, were 0.31 eV off, and 0.11 eV too low on average. Works between other compounds, and the distance, are unchecked. About a fifth of the library was added after this comparison: most of its magnets, ordered alloys and semimetals, every crystal of over 24 atoms, and those with Pr, Nd or a noble gas.", "properties": {"work of separation": {"bar": "missed, with an error in a change of 1.18 J/m², against a bar of 0.45 and 1.44 for predicting no change", "least_change_taken_as_resolved": "1.45 J/m²"}, "contact potential": {"bar": "missed, with an error in a change of 0.41 eV, against a bar of 0.30 and 0.82 for predicting no change", "least_change_taken_as_resolved": "0.45 eV"}}}, "warnings": ["Nothing tests how far the two crystals would react in time, or whether this interface could be grown. Other faces, endings or oxygen contents can give very different values."], "substrate": {"formula": "NbN", "space_group": "Fm-3m", "lattice_lengths_A": [4.404, 4.404, 4.404], "face": "(100)", "cells_in_the_ending": 1, "outer_planes_before_relaxing": "NbN, NbN at 2.2 Å", "on_the_relaxed_bare_face": "each element's outermost atom lies at a depth of 0.0 Å for N and 0.4 Å for Nb", "bare_work_function_eV": 3.15}, "film": {"formula": "NiAl", "space_group": "Pm-3m", "lattice_lengths_A": [2.857, 2.857, 2.857], "face": "(110)", "cells_in_the_ending": 1, "outer_planes_before_relaxing": "NiAl, NiAl at 2.0 Å", "on_the_relaxed_bare_face": "each element's outermost atom lies at a depth of 0.0 Å for Al and 0.2 Å for Ni", "note": "The lattice lengths are the unstrained crystal's, and the bare levels the strained film's.", "bare_work_function_eV": 4.86}, "fit": "5 cells of NiAl(110) on 6 of NbN(100), with [1-1-2] along [01-3], in 58.2 Å² and 132 atoms; the film is strained by +3.4% and −2.5% in the plane and +0.7% along its normal", "values": {"work_of_separation_J_per_m2": 2.01, "shortest_distance_across_A": 1.95, "contact_potential_eV": 1.71}, "standard_errors": {}, "definitions": {"work_of_separation_J_per_m2": "The energy to part the interface into two relaxed slabs, with the film still strained.", "shortest_distance_across_A": "The shortest distance between an atom of the substrate and one of the film.", "contact_potential_eV": "The film's work function less the substrate's, on the bare faces that join."}, "search": ["the learned potential PET-MAD, with D3's dispersion, relaxed 32 placings, and has a work of separation of 1.94 J/m² for this one", "NbN ends, before relaxing and in one cell of its face, in NbN, NbN at 2.2 Å", "NiAl ends, before relaxing and in one cell of its face, in NiAl, NiAl at 2.0 Å"], "other_endings": [], "bonding": "shortest distance across 1.95 Å (Ni–N, the film's atom first); contacts within 1.17 times their covalent radii and 0.7 Å of both atoms' shortest: Ni–N 1.7 per nm² at 1.95 Å, Ni–Nb 10.3 per nm² at 2.51–3.16 Å, Al–Nb 13.7 per nm² at 2.78–3.23 Å", "structure": {"cell_A": [[3.114, 6.229, 0.0], [-6.229, 6.229, 0.0], [0.0, 0.0, 38.4]], "symbols": "Nb N Nb N Nb N Nb N Nb N Nb N Nb N Nb N Nb N Nb N Nb N Nb N Nb N Nb N Nb N Nb N Nb N Nb N Nb N Nb N Nb N Nb N Nb N Nb N Nb N Nb N Nb N Nb N Nb N Nb N Nb N Nb N Nb N Nb N Nb N Nb N Ni Al Ni Al Ni Al Ni Al Ni Al Ni Al Ni Al Ni Al Ni Al Ni Al Ni Al Ni Al Ni Al Ni Al Ni Al Ni Al Ni Al Ni Al Ni Al Ni Al Ni Al Ni Al Ni Al Ni Al Ni Al Ni Al Ni Al Ni Al Ni Al Ni Al", "substrate_atoms": 72, "positions_from_the_learned_potential_A": [[-1.55, 4.67, 7.5], [-3.11, 3.12, 7.22], [-3.11, 3.12, 9.42], [-1.56, 4.67, 9.61], [-1.56, 4.67, 11.78], [-3.11, 3.11, 11.78], [-3.12, 3.34, 14.0], [-1.35, 4.61, 13.92], [-1.61, 4.78, 16.08], [0.04, 9.3, 16.25], [-3.17, 3.19, 18.49], [-1.55, 4.71, 18.27], [-1.55, 7.79, 7.5], [-3.11, 6.23, 7.22], [-3.11, 6.23, 9.42], [-1.56, 7.79, 9.61], [-1.56, 7.79, 11.78], [-3.11, 6.23, 11.78], [-2.94, 6.18, 14.01], [-1.56, 7.97, 13.92], [-1.52, 7.68, 16.12], [-3.2, 6.29, 16.25], [-3.06, 6.41, 18.44], [-1.49, 7.83, 18.27], [-4.67, 4.67, 7.5], [-3.11, 9.34, 7.22], [-3.11, 9.34, 9.42], [-4.67, 4.67, 9.61], [-4.67, 4.67, 11.78], [-3.11, 9.34, 11.78], [-3.18, 9.46, 14.04], [-4.74, 4.83, 13.89], [-4.63, 4.65, 16.09], [-3.03, 9.3, 16.29], [-3.05, 9.42, 18.66], [-4.65, 4.73, 18.2], [-4.67, 7.79, 7.5], [-6.22, 6.23, 7.22], [-6.23, 6.23, 9.42], [-4.67, 7.79, 9.61], [-4.67, 7.79, 11.78], [-6.23, 6.23, 11.78], [-0.02, 0.2, 14.01], [-4.47, 7.72, 13.88], [-4.73, 7.87, 16.07], [-3.08, 12.42, 16.26], [-3.13, 12.43, 18.66], [-4.67, 7.82, 18.17], [1.56, 4.67, 7.5], [0.01, 3.12, 7.22], [0.0, 3.12, 9.42], [1.56, 4.67, 9.61], [1.56, 4.67, 11.78], [0.0, 3.11, 11.78], [0.17, 3.06, 14.01], [1.54, 4.84, 13.89], [1.62, 4.59, 16.09], [-0.07, 3.2, 16.27], [-0.01, 2.98, 18.46], [1.6, 4.62, 18.21], [-1.55, 1.56, 7.5], [0.01, 6.23, 7.22], [0.0, 6.23, 9.42], [-1.56, 1.56, 9.61], [-1.56, 1.56, 11.78], [0.0, 6.23, 11.78], [-0.06, 6.35, 14.05], [-1.63, 1.72, 13.89], [-1.47, 1.54, 16.08], [0.09, 6.18, 16.29], [0.1, 6.2, 18.51], [1.57, 7.76, 18.23], [-4.98, 5.33, 31.06], [-2.18, 9.06, 31.18], [-0.93, 9.68, 29.06], [-3.11, 10.93, 29.11], [-4.98, 5.33, 27.07], [-2.18, 9.06, 27.06], [-0.92, 9.69, 25.04], [-3.11, 10.93, 25.05], [-4.94, 5.28, 23.03], [-2.19, 9.06, 23.03], [-0.94, 9.63, 21.03], [-3.11, 10.93, 21.04], [-0.62, 2.83, 31.06], [2.18, 6.57, 31.18], [0.31, 0.96, 29.06], [-1.87, 2.21, 29.11], [-0.62, 2.83, 27.07], [2.18, 6.57, 27.06], [0.31, 0.96, 25.05], [-1.88, 2.2, 25.04], [-0.61, 2.79, 23.06], [2.19, 6.57, 23.03], [0.28, 1.02, 21.02], [-1.84, 2.22, 20.9], [-2.49, 6.57, 31.06], [-2.8, 4.08, 31.18], [-1.56, 4.7, 29.06], [-3.74, 5.95, 29.11], [-2.49, 6.57, 27.07], [-2.8, 4.08, 27.06], [-1.55, 4.7, 24.98], [-3.73, 5.95, 25.05], [-2.49, 6.61, 23.05], [-2.75, 4.08, 22.93], [-1.55, 4.7, 20.24], [-3.75, 5.92, 21.05], [1.87, 4.08, 31.06], [-4.67, 7.82, 31.18], [-3.42, 8.44, 29.06], [0.62, 3.46, 29.11], [1.87, 4.08, 27.07], [-4.67, 7.82, 27.06], [-3.42, 8.45, 25.05], [0.62, 3.46, 25.05], [1.83, 4.12, 23.04], [-4.67, 7.82, 23.04], [-3.39, 8.38, 21.02], [0.64, 3.49, 21.07], [0.0, 7.82, 31.06], [-0.31, 5.33, 31.18], [0.94, 5.95, 29.06], [-1.24, 7.19, 29.11], [0.0, 7.82, 27.07], [-0.31, 5.33, 27.06], [0.93, 5.94, 25.03], [-1.23, 7.2, 25.04], [0.0, 7.82, 22.97], [-0.35, 5.33, 22.93], [0.95, 6.0, 21.02], [-1.26, 7.19, 20.89]], "relaxed_positions_A": [[-1.55, 4.67, 7.5], [-3.11, 3.12, 7.22], [-3.11, 3.12, 9.42], [-1.56, 4.67, 9.61], [-1.56, 4.67, 11.78], [-3.11, 3.11, 11.78], [-3.27, 3.14, 13.97], [-1.54, 4.47, 13.93], [-1.54, 4.79, 16.08], [0.03, 9.32, 16.21], [-3.18, 3.13, 18.46], [-1.54, 4.66, 18.27], [-1.55, 7.79, 7.5], [-3.11, 6.23, 7.22], [-3.11, 6.23, 9.42], [-1.56, 7.79, 9.61], [-1.56, 7.79, 11.78], [-3.11, 6.23, 11.78], [-2.92, 6.2, 13.92], [-1.6, 7.85, 14.01], [-1.55, 7.66, 16.25], [-3.22, 6.18, 16.13], [-3.02, 6.36, 18.34], [-1.54, 7.87, 18.37], [-4.67, 4.67, 7.5], [-3.11, 9.34, 7.22], [-3.11, 9.34, 9.42], [-4.67, 4.67, 9.61], [-4.67, 4.67, 11.78], [-3.11, 9.34, 11.78], [-3.1, 9.48, 14.05], [-4.66, 4.85, 13.87], [-4.73, 4.56, 16.06], [-3.11, 9.23, 16.29], [-3.11, 9.43, 18.77], [-4.71, 4.67, 18.2], [-4.67, 7.79, 7.5], [-6.22, 6.23, 7.22], [-6.23, 6.23, 9.42], [-4.67, 7.79, 9.61], [-4.67, 7.79, 11.78], [-6.23, 6.23, 11.78], [-0.04, 0.12, 13.99], [-4.5, 7.76, 13.89], [-4.73, 7.78, 16.08], [-3.07, 12.43, 16.28], [-3.11, 12.41, 18.74], [-4.65, 7.78, 18.2], [1.56, 4.67, 7.5], [0.01, 3.12, 7.22], [0.0, 3.12, 9.42], [1.56, 4.67, 9.61], [1.56, 4.67, 11.78], [0.0, 3.11, 11.78], [0.01, 2.93, 13.97], [1.47, 4.7, 13.88], [1.68, 4.64, 16.07], [0.01, 3.2, 16.19], [-0.02, 2.97, 18.4], [1.61, 4.65, 18.2], [-1.55, 1.56, 7.5], [0.01, 6.23, 7.22], [0.0, 6.23, 9.42], [-1.56, 1.56, 9.61], [-1.56, 1.56, 11.78], [0.0, 6.23, 11.78], [-0.17, 6.18, 14.03], [-1.74, 1.55, 13.9], [-1.45, 1.55, 16.08], [0.12, 6.22, 16.21], [0.08, 6.22, 18.43], [1.58, 7.72, 18.24], [-4.94, 5.33, 31.08], [-2.13, 9.07, 31.2], [-0.89, 9.69, 29.08], [-3.07, 10.94, 29.14], [-4.94, 5.33, 27.1], [-2.14, 9.07, 27.09], [-0.87, 9.69, 25.05], [-3.07, 10.94, 25.07], [-4.89, 5.3, 23.06], [-2.14, 9.08, 23.04], [-0.9, 9.66, 21.02], [-3.07, 10.95, 21.1], [-0.58, 2.84, 31.08], [2.23, 6.58, 31.2], [0.36, 0.97, 29.08], [-1.82, 2.22, 29.14], [-0.58, 2.84, 27.1], [2.22, 6.58, 27.09], [0.35, 0.96, 25.07], [-1.83, 2.22, 25.07], [-0.56, 2.8, 23.08], [2.22, 6.58, 23.02], [0.32, 1.03, 21.01], [-1.8, 2.23, 20.94], [-2.45, 6.58, 31.08], [-2.76, 4.09, 31.2], [-1.51, 4.71, 29.08], [-3.69, 5.96, 29.14], [-2.45, 6.58, 27.1], [-2.76, 4.09, 27.09], [-1.51, 4.71, 25.0], [-3.69, 5.95, 25.08], [-2.46, 6.64, 23.08], [-2.71, 4.09, 22.94], [-1.52, 4.69, 20.22], [-3.7, 5.93, 21.04], [1.91, 4.09, 31.08], [-4.63, 7.83, 31.2], [-3.38, 8.45, 29.08], [0.67, 3.46, 29.14], [1.91, 4.09, 27.1], [-4.63, 7.83, 27.09], [-3.38, 8.46, 25.07], [0.66, 3.47, 25.08], [1.86, 4.13, 23.06], [-4.63, 7.83, 23.05], [-3.33, 8.39, 21.05], [0.69, 3.49, 21.05], [0.05, 7.82, 31.08], [-0.27, 5.33, 31.2], [0.98, 5.96, 29.08], [-1.2, 7.2, 29.14], [0.04, 7.83, 27.1], [-0.27, 5.33, 27.09], [0.96, 5.96, 25.04], [-1.19, 7.21, 25.07], [0.04, 7.82, 23.01], [-0.31, 5.34, 22.93], [0.97, 6.0, 20.99], [-1.22, 7.19, 20.9]], "largest_force_eV_per_A": 0.078}, "run_times": ["structure search with the learned potential PET-MAD and D3 (132 atoms): 292 s on 16 vCPUs (AMD EPYC).", "r²SCAN+rVV10 relaxation of a slab in our DFT code, 5 runs (60 to 132 atoms): 79 to 2,033 s each on 16 vCPUs (Intel Xeon).", "r²SCAN+rVV10 single point of a slab in our DFT code, 3 runs (60 to 132 atoms): 53 to 429 s each on 16 vCPUs (Intel Xeon)."]}